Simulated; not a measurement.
{"title": "SiHSiH₃(g) + H* → SiH₂(SiH₃)*, at a surface Ge atom on H-covered Ge(001)-2×1", "sort": "insertion in a surface bond", "process": "epitaxy on Ge from the vapour, or its doping, pretreatment or contamination", "equation": "SiHSiH₃(g) + H* → SiH₂(SiH₃)*", "surface": "H-covered Ge(001)-2×1: rows of dimers, eight to a cell. Each dangling bond bears H. The site is a surface Ge atom. In the equation, * marks a group on the surface.", "molecules": ["silylsilylene"], "series": [{"series": "insertion in a surface bond, as the reaction changes (crystal: Ge; face: (001)-2×1; cover of the other sites: H; at a surface Ge atom)", "what_changes": "the reaction", "here": "SiHSiH₃(g) + H* → SiH₂(SiH₃)*"}, {"series": "insertion in a surface bond, as the crystal changes (reaction: SiHSiH₃(g) + H* → SiH₂(SiH₃)*; face: (001)-2×1; cover of the other sites: H)", "what_changes": "the crystal", "here": "Ge, at a surface Ge atom"}, {"series": "insertion in a surface bond, as the face changes (reaction: SiHSiH₃(g) + H* → SiH₂(SiH₃)*; crystal: Ge; cover of the other sites: H; at a surface Ge atom)", "what_changes": "the face", "here": "(001)-2×1"}, {"series": "insertion in a surface bond, as the site's atoms change (reaction: SiHSiH₃(g) + H* → SiH₂(SiH₃)*; crystal: Ge; face: (001)-2×1; cover of the other sites: H)", "what_changes": "the site's atoms", "here": "at a surface Ge atom"}], "method": {"slab": "The slab has 7 atomic layers, and was built at the bulk's r²SCAN+rVV10 lattice constants. Its lowest two layers are held, as is the underside's ending of H. The top's reconstruction and cover were chosen, and weren't tested against others. For this record DFT relaxed all but the 64 held atoms of the slab's 160 (Ge₁₁₂H₄₈), in a periodic cell of 16.00 by 16.00 Å at 90° (2.56 nm²) that is 27.5 Å high.", "dft": "Plane-wave PAW DFT in our DFT code, with a cutoff of 510 eV (around which the plane waves fade out), the single k-point (0.25, 0.25), Gaussian smearing of 0.02 eV and a dipole correction. Each gas is one molecule in a box, at the same cutoff. Structures were converged on r²SCAN+rVV10's own forces, to 0.03 eV/Å unless a doubt says otherwise, by our optimiser, in which a learned potential only chooses the next point. Each energy is then a single point with a search for lower electronic states, magnetic ones included. The values in HSE06-D3(BJ), rev-vdW-DF2, RPBE and ωB97M-V are such single points on r²SCAN+rVV10's structures, and not those methods' own minima or saddles. RPBE has no dispersion term, so can put a state that dispersion binds, as it does a large adsorbed molecule, far too high.", "search": "Paths were searched with the potential PET-MAD (PET-MAD-S 1.6, learned from r²SCAN without spin), with D3(BJ) added. From 1 choice of reacting atoms it relaxed 112 poses with the bonds half made, tried to climb from 19 of them to saddles, and drove the bonds from 10 other starts, and found 7 paths, repeats included. One of the lowest paths was then tried in DFT. A lower path, or another reaction altogether, may exist. Any barrier between the gas and the path's start wasn't searched for in DFT.", "clusters": "A value “on a cluster” is the slab's in ωB97M-V, plus the named method's less ωB97M-V's on H14Ge4Si2, which is cut from each structure around the reacting atoms, with H on its 8 cut bonds. A gas is its own cluster. Those runs are our DFT code's, all-electron and scalar-relativistic, with the functionals in x2c-TZVPPall with added diffuse functions, and with no counterpoise correction. CCSD(T) is on restricted Hartree–Fock orbitals, with a frozen core and frozen natural orbitals, in x2c-TZVPPall, and MP2 adds the step to x2c-QZVPPall with diffuse functions, without extrapolating. Whatever the cluster leaves out, such as most of a molecule's binding by dispersion, stays the hybrid's. As a test of the cut, the change from r²SCAN+rVV10 to ωB97M-V in the reaction energy differs by 0.07 eV between cluster and slab, or 2% of that value.", "zero_point_terms": "They are harmonic, from the vibrations of 12 atoms at and around the reacting bonds, with all the others held. Each is for r²SCAN+rVV10's own states, and needn't suit a method whose value is between others."}, "known_errors": ["This sort of step hasn't been checked against measurements. Where 17 of our saddles' energies from the gas were set against experiments, mostly for small molecules on silicon and metals, r²SCAN+rVV10 was off by 0.38 eV on average (70% of their mean size), and too low in 16. On the same structures the error was 0.30 eV (55%) in rev-vdW-DF2, 0.28 eV (51%) in RPBE.", "In 94 random steps of this kind, a second search with two to four times the tries found a path more than 0.1 eV lower, or one with no barrier, in 6, where barriers averaged 1.0 eV. Six slower ones hadn't ended, and neither search can find a mechanism that wasn't among its routes.", "On our structures, mostly of non-metals, VASP's single points repeated 133 of r²SCAN+rVV10's barriers to 0.008 eV on average (1% of their mean size), and 159 reaction energies to 0.012 eV (1%). A finer k-mesh moved such values by under 0.01 eV on average (under 1%), and by 0.17 eV at most.", "Energies are electronic ones, extrapolated to no smearing, with no zero-point, thermal or entropy terms and no spin–orbit coupling. They hold for this slab and coverage, and the slab's size wasn't varied for this case."], "doubts": ["Some of these results are doubtful; see the notes after them."], "reacting_bonds": {"site_and_mechanism": "the Si atom enters the Ge–H bond", "bonds_to_form": ["Si161–Ge11", "Si161–H159"], "bonds_to_break": ["Ge11–H159"]}, "outcome": "No barrier was found along this path. DFT followed it downhill to the reacted state. It starts 0.35 eV below the reactants apart, with the gas's nearest atom 2.3 Å from one of the surface's.", "values": [{"quantity": "barrier from the path's start to its end", "definition": "No saddle was found, in r²SCAN+rVV10. The other methods didn't test that.", "eV": {"r²SCAN+rVV10": 0.0}}, {"quantity": "reaction energy", "definition": "The energy of the path's end less that of the reactants apart. It's negative where the step releases energy. The product is the minimum in which this path ends, and may not be the lowest.", "eV": {"r²SCAN+rVV10": -3.14, "CCSD(T) on a cluster": -3.01, "HSE06-D3(BJ)": -3.27, "rev-vdW-DF2": -2.91, "RPBE": -2.45, "ωB97M-V": -2.93}, "agreement": "The slab's 4 methods with dispersion agree on the sign, and span 0.36 eV, or 11% of r²SCAN+rVV10's value. RPBE, without dispersion, has the same sign as r²SCAN+rVV10.", "zero_point_term_to_add_eV": {"r²SCAN+rVV10": 0.12}}], "states": {"about": "All of these are r²SCAN+rVV10's, unless a key names another method. An atom's number is its place in the cell, and a bonded neighbour is any atom within about 1.3 times the sum of the covalent radii, which at a saddle can be a mere contact. Energies count from the surface before the step, with any arriving gas far away. Stiff vibrations are the harmonic ones above 1300 cm⁻¹, of the atoms around the reacting bonds alone. Bader's charges are left out where their basins were doubtful, and on a slab with covalent bonds between like atoms, where their signs can mislead. Löwdin's are on another scale, and are too positive by the electrons that their orbitals miss, as their mean shows. A slab's gap and edges are those of the whole thin slab at its k-points, surface states and underside included, so they aren't the material's own. Those points omit Γ, so they can overstate even the slab's gap, and serve only to compare states. Where a molecule has no bound empty level, its LUMO is a state of its box. The dipole is the whole cell's, and is positive where its positive end is on top.", "in_order": [{"state": "the surface before the step", "is": "a minimum", "lengths_Å": {"Ge11–H159": 1.54}, "stiff_vibrations_per_cm": [2048, 2054], "bonded_neighbours_Å": {"Ge11": "H159 1.54, Ge23 2.45, Ge27 2.45, Ge12 2.50", "H159": "Ge11 1.54"}, "loewdin_charges_e": {"Ge11": 0.1, "H159": -0.02, "mean of all atoms": 0.03}, "gap_eV": {"r²SCAN+rVV10": 1.78, "HSE06-D3(BJ)": 2.17}, "band_edges_from_the_vacuum_eV": {"r²SCAN+rVV10": {"highest_filled": -5.12, "lowest_empty": -3.34}, "HSE06-D3(BJ)": {"highest_filled": -5.29, "lowest_empty": -3.12}}, "dipole_e_Å": 0.2}, {"state": "the arriving gas", "is": "a molecule of Si₂H₄", "stiff_vibrations_per_cm": [2036, 2134, 2197, 2212], "bonded_neighbours_Å": {"Si161": "H166 1.52, Si162 2.36"}, "loewdin_charges_e": {"Si161": 0.19, "mean of all atoms": 0.05}, "homo_lumo_gap_eV": {"r²SCAN+rVV10": 2.18, "HSE06-D3(BJ)": 2.6}}, {"state": "the path's start", "is": "no minimum, but the point from which DFT's free relaxation began, as the potential's search placed it", "energy_eV": -0.35, "lengths_Å": {"Si161–Ge11": 3.89, "Si161–H159": 2.3, "Ge11–H159": 1.63}}, {"state": "the path's end", "is": "a minimum", "energy_eV": -3.14, "lengths_Å": {"Si161–Ge11": 2.38, "Si161–H159": 1.49, "Ge11–H159": 3.18}, "stiff_vibrations_per_cm": [2040, 2181, 2191, 2208, 2213, 2219], "bonded_neighbours_Å": {"Ge11": "Si161 2.38, Ge27 2.45, Ge23 2.45, Ge12 2.50", "H159": "Si161 1.49", "Si161": "H166 1.49, H159 1.49, Si162 2.35, Ge11 2.38"}, "loewdin_charges_e": {"Ge11": -0.02, "H159": -0.06, "Si161": 0.27, "mean of all atoms": 0.03}, "gap_eV": {"r²SCAN+rVV10": 1.78, "HSE06-D3(BJ)": 2.17}, "dipole_e_Å": 0.21}]}, "structures": {"about": "Positions in Å of the reacting groups and the atoms that hold them, with the vacuum along +z. The slab is periodic in its plane, so two bonded atoms may be printed a cell apart. The minima and saddles are r²SCAN+rVV10's.", "the path's start": "Ge11 8.81 8.01 15.50; Ge12 11.31 8.01 15.39; Ge23 8.12 6.02 14.17; Ge27 8.12 9.99 14.17; H159 8.34 8.02 17.07; Si161 8.29 8.29 19.35; Si162 10.22 7.08 20.07; H163 10.81 7.85 21.21; H164 9.95 5.71 20.59; H165 11.28 6.98 19.02; H166 9.17 9.54 19.26", "the path's end": "Ge11 8.74 8.00 15.35; Ge12 11.24 8.00 15.33; Ge23 8.12 6.01 14.07; Ge27 8.12 10.00 14.06; H159 6.45 7.67 17.54; Si161 7.91 7.97 17.58; Si162 9.06 6.36 18.84; H163 9.67 6.99 20.04; H164 8.14 5.28 19.29; H165 10.14 5.75 18.03; H166 8.09 9.31 18.18"}, "notes_on_the_results": {"doubts": ["The single point of the arriving gas has a force of 0.20 eV/Å, where the run that made its structure had 0.01."]}, "run_times": ["relaxations with the learned potential PET-MAD and D3(BJ) (160 atoms): 31 s on 8 vCPUs (AMD EPYC).", "search for the step's paths with the learned potential PET-MAD and D3(BJ) (166 atoms): 1,875 s on 16 vCPUs (Intel Xeon).", "r²SCAN+rVV10 relaxation in our DFT code, with the learned potential PET-MAD choosing the steps (160 atoms): 102 s on 16 vCPUs (AMD EPYC).", "r²SCAN+rVV10 single point in our DFT code, with a search for lower electronic states, 3 runs (160 to 166 atoms): 247 to 850 s each on 16 vCPUs (AMD EPYC, AMD EPYC 9755).", "r²SCAN+rVV10 relaxation of a molecule in our DFT code, with the learned potential PET-MAD choosing the steps (6 atoms): 49 s on 8 vCPUs (AMD EPYC).", "r²SCAN+rVV10 single point of a molecule in our DFT code, with a search for lower electronic states (6 atoms): 43 s on 8 vCPUs (AMD EPYC).", "r²SCAN+rVV10 search for saddles and their ends in our DFT code, with the learned potential PET-MAD choosing the steps (166 atoms): 1,033 s on 16 vCPUs (Intel Xeon).", "rev-vdW-DF2 single point of a molecule in our DFT code, with a search for lower electronic states (6 atoms): 20 s on 8 vCPUs (AMD EPYC).", "RPBE single point of a molecule in our DFT code, with a search for lower electronic states (6 atoms): 13 s on 8 vCPUs (AMD EPYC).", "HSE06-D3(BJ) single point of a molecule in our DFT code, with a search for lower electronic states (6 atoms): 22 s on 8 vCPUs (AMD EPYC).", "ωB97M-V single point of a molecule in our DFT code, with a search for lower electronic states (6 atoms): 44 s on 8 vCPUs (AMD EPYC).", "rev-vdW-DF2 single point in our DFT code, with a search for lower electronic states, 2 runs (160 to 166 atoms): 142 to 460 s each on 16 vCPUs (AMD EPYC, Intel Xeon Platinum 8488C).", "RPBE single point in our DFT code, with a search for lower electronic states, 2 runs (160 to 166 atoms): 141 to 155 s each on 16 vCPUs (AMD EPYC).", "HSE06-D3(BJ) single point in our DFT code, with a search for lower electronic states (160 atoms): 40 s on one H200.", "ωB97M-V single point in our DFT code, with a search for lower electronic states (160 atoms): 113 s on one H200.", "a run of our DFT code that needed more memory, 2 runs (166 atoms): 607 to 1,227 s each on 16 vCPUs (AMD EPYC).", "HSE06-D3(BJ) single point in our DFT code, with a search for lower electronic states (166 atoms): 1,736 s on 32 vCPUs (AMD EPYC 9755).", "ωB97M-V single point in our DFT code, with a search for lower electronic states (166 atoms): 5,544 s on 32 vCPUs (Intel Xeon).", "r²SCAN+rVV10 force constants by finite differences in our DFT code, 2 runs (160 to 166 atoms): 910 to 2,876 s each on 16 vCPUs (AMD EPYC).", "r²SCAN+rVV10 force constants by finite differences in our DFT code (6 atoms): 69 s on 8 vCPUs (AMD EPYC).", "single points of a molecule or a capped cluster in HSE06-D3(BJ), ωB97M-V, r²SCAN+rVV10, in a triple-zeta basis, in our DFT code, 3 runs (6 to 20 atoms): 4 to 59 s each on 8 vCPUs (AMD EPYC, Intel Xeon).", "CCSD(T) of a molecule or a capped cluster in a triple-zeta basis, with MP2 in a quadruple-zeta one, in our DFT code, 2 runs (14 to 20 atoms): 45 to 285 s each on 16 vCPUs (AMD EPYC, Intel Xeon).", "CCSD(T) of a molecule or a capped cluster in a triple-zeta basis, with MP2 in a quadruple-zeta one, in our DFT code (6 atoms): 6 s on 8 vCPUs (AMD EPYC)."]}